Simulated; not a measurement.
{"conductor": "Os (hcp)", "space_group": "P6_3/mmc (194)", "shape": "a free-standing wire along [10-10]", "atoms_in_the_bare_cut's_repeat": "Os8", "nominal_diameter_nm_at_r²SCAN's_lattice": 0.55, "series": ["The wires of Os (hcp) along [10-10]"], "about": "The ballistic conductance counts the channels that are open along the current, with the atoms at rest. It's the most that this perfect periodic structure could pass, with ideal contacts, and isn't a resistivity: a real line conducts far less once it's longer than a mean free path, and roughness can scatter its surface's states most.", "method": "Plane-wave PAW DFT in VASP, in r²SCAN, PBEsol, RPBE and PBEsol+SOC, at 450 eV, with the datasets Os, about 11 Å of vacuum and no dipole correction. The structure is r²SCAN's, and in PBEsol and RPBE it's scaled evenly to that method's own bulk volume, without being relaxed again. PBEsol+SOC adds spin–orbit coupling to PBEsol's converged potential, without further self-consistency. The self-consistent run, which gives the work function, has a Gaussian smearing of 0.06 eV, and k-points that span 60 Å or more. In its fixed potential we took the bands and their slopes at 53 k-points in r²SCAN, on a mesh that is 4 times as fine near the Fermi level. Our own script then continued each level linearly across its cell of that mesh, found the chemical potential at 300 K, and averaged the number of open channels over the electrons' energies. The bulk's values are calculated likewise, along the same direction. The nominal diameter and cross-section are those of a cylinder that holds the conductor's atoms at the bulk's mean volume for an atom. The excess energy is at 0 K, over as much of the bulk crystal as its atoms make. 1 fΩ m² is 10⁻¹⁵ Ω m², and one quantum is 77.5 µS.", "structure_found_by": "Of the round cuts of about this diameter through the crystal, we took the one that breaks the fewest bonds for its girth, by a count of bonds and not by DFT. It keeps r²SCAN's bulk lattice along its axis, in the shortest repeat. PBEsol relaxed all its atoms, both as cut and from a shaken start with no symmetry. The shaken one ended no lower, to within 5 meV, so r²SCAN then relaxed the other. Longer repeats and other packings weren't searched, so it needn't be the lowest form, and a real wire might reconstruct or break up. r²SCAN's relaxation has 0.1 eV of smearing, and k-points that span 40 Å or more. With those it also tried a start with parallel moments and one with mixed signs. The cell is 0.005 eV lower with moments, so it was relaxed again with them, and the other methods start from those. Each method's final run also started from larger moments, whose state is taken, with no further relaxation, if it's over 3 meV lower. r²SCAN was also searched again with its final run's settings, from parallel and mixed moments, and the lowest settled state is taken if it's over 3 meV lower, in that method alone and with no further relaxation. Another magnetic order may be lower still.", "tests": "Our sums gave free electrons' exact conductance within 1% in one, two and three dimensions, but they can miscount at a node or a small gap, usually upwards, unless the mesh there is very fine. Several metals' bulk conductances are within about 1% of those that a second code, our DFT code, gave by another method, and CoSi's and CuAl2's within 3%. A finer mesh moved most tested bulks' by at most about 1%. In six wires, of Cu, Ru, Mo, NiAl, CoSi and NbAs, a cutoff of 600 eV, 5 Å more vacuum or denser k-points in the self-consistent run moved r²SCAN's conductance by at most 1.3%, its excess energy by 0.2% and its work function by 0.09 eV (2%). Two other settings matter more. ", "lab_check": "The conductance hasn't been checked against measurements. The work functions missed our check, on 24 clean faces of ten elements, in films of 1.5 nm or more, against Derry, Kern and Worth's recommended values (as arXiv:1902.07811 quotes them). On average r²SCAN's were 0.28 eV (5.9%) off, PBEsol's 0.20 eV (4.2%) and RPBE's 0.41 eV (8.7%), mostly too low, where our mark was 5%. Their changes between faces were 38 to 43% off, against a mark of 35%, though about 89% had the right sign.", "doubts": ["Some of these results are doubtful; see the notes after them."], "results": {"r²SCAN": {"ballistic_conductance_along": {"[10-10]": {"in_quanta_of_2e2_over_h": 4.19, "per_area_of_the_cross_section_per_fOhm_m2": 1.37, "the_bulk's_per_fOhm_m2": 1.12, "over_the_bulk's": 1.22, "quanta_with_the_chemical_potential_shifted_by_eV": {"-0.2": 3.52, "-0.1": 4.1, "+0.1": 4.83, "+0.2": 4.41}, "percent_in_the_up_spin": 57, "conductivity_over_the_bulk's_if_all_states_had_one_lifetime": 0.825}}, "density_of_states_at_the_chemical_potential_per_eV_and_atom_of_the_conductor": 0.898, "the_bulk's_density_of_states": 0.577, "work_function_eV": 4.7, "excess_energy_eV_per_atom": 2.49, "excess_energy_per_nominal_surface_J_m2": 3.9, "moments_in_the_atoms'_spheres_muB": {"least": 0.0, "most": 0.17, "sum": 0.6}}, "PBEsol": {"lengths_scaled_by": 0.9967, "ballistic_conductance_along": {"[10-10]": {"in_quanta_of_2e2_over_h": 4.9, "per_area_of_the_cross_section_per_fOhm_m2": 1.62, "the_bulk's_per_fOhm_m2": 1.14, "over_the_bulk's": 1.42, "quanta_with_the_chemical_potential_shifted_by_eV": {"-0.2": 2.69, "-0.1": 3.77, "+0.1": 4.83, "+0.2": 4.85}, "conductivity_over_the_bulk's_if_all_states_had_one_lifetime": 0.865}}, "density_of_states_at_the_chemical_potential_per_eV_and_atom_of_the_conductor": 1.0, "the_bulk's_density_of_states": 0.59, "work_function_eV": 4.77, "excess_energy_eV_per_atom": 2.622, "excess_energy_per_nominal_surface_J_m2": 4.13, "moments_in_the_atoms'_spheres_muB": "none"}, "RPBE": {"lengths_scaled_by": 1.0085, "ballistic_conductance_along": {"[10-10]": {"in_quanta_of_2e2_over_h": 4.92, "per_area_of_the_cross_section_per_fOhm_m2": 1.58, "the_bulk's_per_fOhm_m2": 1.12, "over_the_bulk's": 1.42, "quanta_with_the_chemical_potential_shifted_by_eV": {"-0.2": 2.55, "-0.1": 3.83, "+0.1": 4.82, "+0.2": 4.8}, "conductivity_over_the_bulk's_if_all_states_had_one_lifetime": 0.863}}, "density_of_states_at_the_chemical_potential_per_eV_and_atom_of_the_conductor": 1.03, "the_bulk's_density_of_states": 0.629, "work_function_eV": 4.57, "excess_energy_eV_per_atom": 2.186, "excess_energy_per_nominal_surface_J_m2": 3.36, "moments_in_the_atoms'_spheres_muB": "none"}, "PBEsol+SOC": {"lengths_scaled_by": 0.9967, "ballistic_conductance_along": {"[10-10]": {"in_quanta_of_2e2_over_h": 4.12, "per_area_of_the_cross_section_per_fOhm_m2": 1.36, "the_bulk's_per_fOhm_m2": 1.09, "over_the_bulk's": 1.24, "quanta_with_the_chemical_potential_shifted_by_eV": {"-0.2": 2.31, "-0.1": 3.13, "+0.1": 4.81, "+0.2": 4.14}, "conductivity_over_the_bulk's_if_all_states_had_one_lifetime": 0.611}}, "density_of_states_at_the_chemical_potential_per_eV_and_atom_of_the_conductor": 1.08, "the_bulk's_density_of_states": 0.603}}, "agreement_on_the_conductance_per_area": {"[10-10]": {"range_across_methods_as_percent_of_their_mean": 17, "it_is": "above the bulk's in every method"}}, "inside_the_wire": {"about": "In r²SCAN. The shares of the conductance along [10-10] weigh each state by its projections on the atoms' spheres, which favour d orbitals.", "a_bond_joins_atoms_of_the_ideal_cut_within_A": 3.21, "percent_of_the_bulk's_bonds_lost": 46, "mean_change_in_a_bond's_length_percent": -4.8, "widest_distance_across_between_nuclei_A": 4.0, "percent_of_atoms_that_lost_a_bond": 100, "percent_of_the_conductance_on_those": 100}, "structure_in_r²SCAN": {"repeat_A": [[4.7467, 0.0, 0.0]], "currents'_directions": {"[10-10]": [1.0, 0.0, 0.0]}, "atoms_A": [["Os", 3.12, 3.118, 5.719], ["Os", 1.626, 3.118, 7.791], ["Os", 0.747, 4.683, 5.719], ["Os", 3.999, 4.683, 7.791], ["Os", 0.707, 2.172, 5.723], ["Os", 4.04, 2.172, 7.787], ["Os", 3.08, 5.627, 5.723], ["Os", 1.667, 5.628, 7.787]], "their_moments_muB": [0.02, 0.01, 0.01, 0.02, 0.09, 0.14, 0.06, 0.09]}, "notes_on_the_results": {"doubts": ["It has moments in r²SCAN, unlike the bulk in these runs. r²SCAN tends to overestimate a metal's moments, so they may be too large or spurious.", "The methods differ by over half on the largest moment, which is part of their spread.", "Its moments gain only 5 meV, on few k-points, and weren't checked on denser ones, which removed some such gains in other wires.", "In r²SCAN a start from larger moments didn't settle or gave no result."]}, "run_times": ["r²SCAN relaxation of a bulk crystal, in VASP, 2 runs (2 atoms): 18 to 80 s each on 16 vCPUs (AMD EPYC, Intel Xeon).", "r²SCAN bands of a bulk crystal, in VASP (2 atoms): 145 s on 16 vCPUs (AMD EPYC).", "PBEsol relaxation of a bulk crystal, in VASP, 2 runs (2 atoms): 9 to 31 s each on 16 vCPUs (AMD EPYC, Intel Xeon).", "PBEsol bands of a bulk crystal, in VASP (2 atoms): 44 s on 16 vCPUs (Intel Xeon).", "RPBE relaxation of a bulk crystal, in VASP, 2 runs (2 atoms): 13 to 30 s each on 16 vCPUs (AMD EPYC, Intel Xeon).", "RPBE bands of a bulk crystal, in VASP (2 atoms): 77 s on 16 vCPUs (AMD EPYC).", "PBEsol bands with spin–orbit coupling of a bulk crystal, in VASP (2 atoms): 180 s on 16 vCPUs (Intel Xeon).", "PBEsol relaxation of a wire, in VASP, 2 runs (8 atoms): 111 to 119 s each on 16 vCPUs (AMD EPYC, Intel Xeon).", "r²SCAN relaxation of a wire, in VASP, 2 runs (8 atoms): 120 to 124 s each on 16 vCPUs (AMD EPYC, Intel Xeon).", "r²SCAN single point of a wire, in VASP, 5 runs (8 atoms): 496 to 3,946 s each on 16 vCPUs (AMD EPYC, Intel Xeon).", "r²SCAN bands of a wire, in VASP (8 atoms): 1,267 s on 16 vCPUs (Intel Xeon).", "r²SCAN single point of a bulk crystal, in VASP (2 atoms): 87 s on 16 vCPUs (AMD EPYC).", "PBEsol bands of a wire, in VASP (8 atoms): 652 s on 16 vCPUs (Intel Xeon).", "PBEsol single point of a wire, in VASP (8 atoms): 86 s on 16 vCPUs (AMD EPYC).", "PBEsol single point of a bulk crystal, in VASP (2 atoms): 47 s on 16 vCPUs (Intel Xeon).", "RPBE bands of a wire, in VASP (8 atoms): 717 s on 16 vCPUs (AMD EPYC).", "RPBE single point of a wire, in VASP (8 atoms): 81 s on 16 vCPUs (Intel Xeon).", "RPBE single point of a bulk crystal, in VASP (2 atoms): 27 s on 16 vCPUs (AMD EPYC).", "PBEsol bands with spin–orbit coupling of a wire, in VASP (8 atoms): 829 s on 16 vCPUs (AMD EPYC)."]}